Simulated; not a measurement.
{"formula": "FeSi2", "space_group": "Cmce", "property": "formation and cohesive energy", "units": {"formation energy": "eV per atom", "cohesive energy": "eV per atom"}, "notes": ["The measured volume is a single paper's, mostly at room temperature, and other papers' can differ from it by 1 or 2%.", "These energies are for 0 K, without zero-point motion, and without spin–orbit coupling unless their method names it.", "The starting structure is a measured one from the Crystallography Open Database, with 24 atoms in the primitive cell.", "Each ground state has the lowest of a few collinear magnetic orders, which needn't be the real crystal's.", "A method without structure_from relaxed the crystal itself. Its time sums all of its runs on this crystal, with any search of magnetic orders. A method with structure_from starts from that ground state, whose runs its time leaves out, and so does one with relaxed_again_from, which then relaxes the crystal by its own method. Runs on elements and free atoms, which many crystals share, are mostly left out too. Machines differ, so like runs' times can differ severalfold. K-points are counted before symmetry."], "calculated": {"the local density approximation": [{"method": "LDA", "program": "our DFT code", "notes": ["Its PAW files were made for PBE, and in tests two programs' LDA formation energies typically differed by 0.01 eV per atom, and by 0.02 in oxides."], "values": {"formation energy": -0.557}, "volume_above_measured_percent": -5.0, "magnetic_order": "none", "vCPU_hours": 0.13, "longest_run": "Our DFT code, LDA single point (24 atoms, 128 k-points): 13 s on 4 vCPUs (AMD EPYC)"}], "GGAs": [{"method": "AM05", "program": "VASP 6.6.1", "values": {"formation energy": -0.589}, "volume_above_measured_percent": -3.5, "magnetic_order": "none", "notes_on_the_results": {"notes": ["Its formation energy is from hcp Fe (space group P6_3/mmc, antiferromagnetic in AM05, unlike the real metal; AM05 puts this form 46 meV per atom lower than bcc Fe) and Si (space group Fd-3m)."]}}, {"method": "BLYP", "program": "our DFT code", "values": {"formation energy": -0.171}, "volume_above_measured_percent": 4.3, "magnetic_order": "none", "vCPU_hours": 0.16, "longest_run": "Our DFT code, BLYP single point with band energies (24 atoms, 72 k-points, bands at 102 k-points): 15 s on 16 vCPUs (AMD EPYC)"}, {"method": "PBE", "program": "our DFT code", "values": {"formation energy": -0.444}, "volume_above_measured_percent": -0.4, "magnetic_order": "none", "vCPU_hours": 0.15, "longest_run": "Our DFT code, PBE single point with band energies (24 atoms, 72 k-points, bands at 102 k-points): 17 s on 16 vCPUs (AMD EPYC)"}, {"method": "PBEsol", "program": "our DFT code", "values": {"formation energy": -0.552}, "volume_above_measured_percent": -3.0, "magnetic_order": "none", "vCPU_hours": 0.14, "longest_run": "Our DFT code, PBEsol single point (24 atoms, 36 k-points, spin-polarised): 13 s on 4 vCPUs (AMD EPYC)", "notes_on_the_results": {"notes": ["Its formation energy is from hcp Fe (space group P6_3/mmc, antiferromagnetic in PBEsol, unlike the real metal; PBEsol puts this form 37 meV per atom lower than bcc Fe) and Si (space group Fd-3m)."]}}, {"method": "revPBE", "program": "our DFT code", "values": {"formation energy": -0.402}, "volume_above_measured_percent": 0.9, "magnetic_order": "none", "vCPU_hours": 0.15, "longest_run": "Our DFT code, revPBE single point with band energies (24 atoms, 72 k-points, bands at 102 k-points): 16 s on 16 vCPUs (AMD EPYC)"}, {"method": "RPBE", "program": "our DFT code", "values": {"formation energy": -0.385}, "volume_above_measured_percent": 1.3, "magnetic_order": "none", "vCPU_hours": 0.16, "longest_run": "Our DFT code, RPBE single point with band energies (24 atoms, 72 k-points, bands at 102 k-points): 16 s on 16 vCPUs (AMD EPYC)"}], "GGAs with dispersion forces": [{"method": "BEEF-vdW", "program": "VASP 6.6.1", "values": {"formation energy": -0.366}, "volume_above_measured_percent": -0.7, "magnetic_order": "none"}, {"method": "optB88-vdW", "program": "VASP 6.6.1", "values": {"formation energy": -0.334}, "volume_above_measured_percent": 0.5, "magnetic_order": "none"}, {"method": "PBE+D3", "program": "our DFT code", "values": {"formation energy": -0.56}, "volume_above_measured_percent": -3.5, "magnetic_order": "none", "vCPU_hours": 0.17, "longest_run": "Our DFT code, PBE+D3 single point with band energies (24 atoms, 72 k-points, bands at 102 k-points): 21 s on 16 vCPUs (Intel Xeon)"}, {"method": "rev-vdW-DF2", "program": "VASP 6.6.1", "values": {"formation energy": -0.438}, "volume_above_measured_percent": -1.0, "magnetic_order": "none"}, {"method": "revPBE+D3", "program": "our DFT code", "values": {"formation energy": -0.636}, "volume_above_measured_percent": -5.2, "magnetic_order": "none", "vCPU_hours": 0.16, "longest_run": "Our DFT code, revPBE+D3 single point with band energies (24 atoms, 72 k-points, bands at 102 k-points): 16 s on 16 vCPUs (Intel Xeon)"}, {"method": "rVV10", "program": "VASP 6.6.1", "values": {"formation energy": -0.323}, "volume_above_measured_percent": 1.2, "magnetic_order": "none"}, {"method": "vdW-DF-cx", "program": "VASP 6.6.1", "values": {"formation energy": -0.494}, "volume_above_measured_percent": -2.0, "magnetic_order": "none"}, {"method": "vdW-DF2", "program": "VASP 6.6.1", "values": {"formation energy": -0.077}, "volume_above_measured_percent": 5.9, "magnetic_order": "none"}, {"method": "vdW-DF3-opt2", "program": "VASP 6.6.1", "values": {"formation energy": -0.45}, "volume_above_measured_percent": -1.3, "magnetic_order": "none"}], "meta-GGAs": [{"method": "LAK", "program": "VASP 6.6.1", "values": {"formation energy": 0.0}, "volume_above_measured_percent": -1.4, "magnetic_order": "none"}, {"method": "MS2", "program": "VASP 6.6.1", "values": {"formation energy": -0.238}, "volume_above_measured_percent": -2.8, "magnetic_order": "none"}, {"method": "OFR2", "program": "VASP 6.6.1", "notes": ["In our tests this functional took one or more elements, which it isn't run on, to energies that seem too low by over 0.1 eV per atom. A compound could do the same."], "values": {"formation energy": -0.404}, "volume_above_measured_percent": -2.5, "magnetic_order": "none"}, {"method": "revTPSS", "program": "VASP 6.6.1", "notes": ["In our tests this functional took one or more elements, which it isn't run on, to energies that seem too low by over 0.1 eV per atom. A compound could do the same."], "values": {"formation energy": -0.532}, "volume_above_measured_percent": -3.7, "magnetic_order": "none"}, {"method": "r²SCAN", "program": "our DFT code", "values": {"formation energy": -0.284, "cohesive energy": 4.95}, "volume_above_measured_percent": -2.6, "magnetic_order": "none", "vCPU_hours": 0.19, "longest_run": "Our DFT code, r²SCAN single point (24 atoms, 128 k-points): 75 s on 4 vCPUs (AMD EPYC 7571)"}, {"method": "r²SCAN", "program": "VASP 6.6.1", "values": {"formation energy": -0.281, "cohesive energy": 4.95}, "volume_above_measured_percent": -2.7, "magnetic_order": "none"}, {"method": "r²SCAN+D3", "program": "our DFT code", "values": {"formation energy": -0.343}, "volume_above_measured_percent": -4.0, "magnetic_order": "none", "vCPU_hours": 0.21, "longest_run": "Our DFT code, r²SCAN+D3 single point (24 atoms, 36 k-points, spin-polarised): 18 s on 4 vCPUs (AMD EPYC)"}, {"method": "r²SCAN+D4", "program": "our DFT code", "values": {"formation energy": -0.327}, "volume_above_measured_percent": -3.5, "magnetic_order": "none", "vCPU_hours": 0.21, "longest_run": "Our DFT code, r²SCAN+D4 single point (24 atoms, 36 k-points, spin-polarised): 18 s on 4 vCPUs (AMD EPYC)"}, {"method": "r²SCAN+rVV10", "program": "our DFT code", "values": {"formation energy": -0.306, "cohesive energy": 5.16}, "volume_above_measured_percent": -3.0, "magnetic_order": "none", "vCPU_hours": 0.25, "longest_run": "Our DFT code, r²SCAN+rVV10 single point (24 atoms, 36 k-points, spin-polarised): 19 s on 4 vCPUs (AMD EPYC)"}], "hybrid functionals": [{"method": "B3LYP", "program": "our DFT code", "values": {"formation energy": 0.062}, "volume_above_measured_percent": -0.3, "magnetic_order": "none", "vCPU_hours": 3.8, "longest_run": "Our DFT code, B3LYP single point (24 atoms, 32 k-points, spin-polarised): 6.9 min on 16 vCPUs (AMD EPYC)"}, {"method": "HSE06", "program": "our DFT code", "values": {"formation energy": -0.075}, "volume_above_measured_percent": -3.9, "magnetic_order": "none", "vCPU_hours": 6.3, "longest_run": "Our DFT code, HSE06 single point (24 atoms, 32 k-points, spin-polarised): 6.7 min on 16 vCPUs (AMD EPYC)"}, {"method": "HSE06+D3", "program": "our DFT code", "values": {"formation energy": -0.236}, "volume_above_measured_percent": -7.3, "magnetic_order": "none", "vCPU_hours": 8.2, "longest_run": "Our DFT code, HSE06+D3 single point (24 atoms, 32 k-points, spin-polarised): 8.2 min on 16 vCPUs (AMD EPYC)"}, {"method": "HSEsol", "program": "our DFT code", "values": {"formation energy": -0.181}, "volume_above_measured_percent": -5.6, "magnetic_order": "none", "vCPU_hours": 4.6, "longest_run": "Our DFT code, HSEsol relaxation (24 atoms, 32 k-points, 5 steps): 5.5 min on 16 vCPUs (AMD EPYC)"}, {"method": "PBE0", "program": "our DFT code", "values": {"formation energy": -0.09}, "volume_above_measured_percent": -4.1, "magnetic_order": "none", "vCPU_hours": 9.6, "longest_run": "Our DFT code, PBE0 relaxation (24 atoms, 32 k-points, spin-polarised, 8 steps): 12 min on 16 vCPUs (Intel Xeon)"}, {"method": "r²SCAN0", "program": "our DFT code", "values": {"formation energy": 0.042}, "volume_above_measured_percent": -1.8, "magnetic_order": "ferrimagnetic", "vCPU_hours": 9.3, "longest_run": "Our DFT code, r²SCAN0 relaxation (24 atoms, 32 k-points, spin-polarised, 5 steps): 11 min on 16 vCPUs (AMD EPYC)"}, {"method": "r²SCANh", "program": "our DFT code", "values": {"formation energy": -0.152}, "volume_above_measured_percent": -3.8, "magnetic_order": "none", "vCPU_hours": 3.2, "longest_run": "Our DFT code, r²SCANh single point, with its SCF unconverged (24 atoms, 32 k-points, spin-polarised): 3.8 min on 16 vCPUs (AMD EPYC)"}]}, "without_a_value": [{"methods": ["SCAN in VASP"], "why": "Our set-up doesn't run it."}, {"methods": ["optB86b-vdW in VASP"], "why": "It ran, and gave no value of this that we count. Its report says: Elemental Fe couldn't be calculated in optB86b-vdW, so there is no formation energy."}, {"methods": ["PBE+U in our DFT code"], "why": "Our set-up doesn't run it: PBE+U's Hubbard U and elements' energies were fitted to oxides, and don't hold in an alloy."}]}